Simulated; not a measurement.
{"formula": "Hf2ZrPd4Sb4", "space_group": "I-42m", "property": "Seebeck coefficient against doping and temperature", "of": {"carriers": "holes"}, "method": {"name": "Boltzmann equation at a constant relaxation time, on HSE06's bands with spin–orbit coupling, as our own script fitted them to its levels and r²SCAN's", "program": "The DFT code and BoltzTraP2 26.3.1", "known_error": "In our tests on 16 doped crystals with gaps under 1 eV in r²SCAN, it missed 66 measured coefficients by 20 μV/K in the median, and nine in ten by under 70."}, "notes": ["BoltzTraP2 interpolated the bands from 259 k-points that symmetry leaves distinct, and misses further points near the edges by about 2 meV.", "In an intermetallic compound of a transition metal, HSE06 can make the gap far too wide.", "Each mass is that of one parabolic band with as many holes and the same conductivity or Seebeck coefficient. Those are of the holes alone, and count the undoped crystal's own among them.", "The values without an axis are for grains of all orientations side by side.", "While one sign of carrier conducts, the coefficient depends on how the relaxation time changes with energy, and not on its length. The second set of values has scattering in proportion to the density of states, which in doped crystals missed measurements by more, nearly always falling short, and sometimes had the wrong sign.", "The highest power factor is sought among the dopings of 10¹⁷ to 10²¹ per cm³ that give the coefficient the carriers' own sign, and leave the Fermi level within 0.5 eV of the gap.", "Doping only moves the Fermi level in the static crystal's bands, which is crude at 10²¹ per cm³. Phonon drag and polarons are left out, and whether the crystal can be so doped or so heated isn't calculated."], "caution": "Some of these results are doubtful; see the notes after them.", "values": {"net_doping_per_cm3": [1e+18, 1e+19, 1e+20, 1e+21], "seebeck_coefficient_microvolt_per_K": {"300 K": [539, 348, 187, 63], "600 K": [667, 470, 279, 111], "900 K": [462, 519, 327, 142]}, "seebeck_coefficient_with_scattering_by_density_of_states_microvolt_per_K": {"300 K": [403, 218, 96, 38], "600 K": [557, 362, 188, 68], "900 K": [344, 434, 250, 94]}, "seebeck_coefficient_by_axis_microvolt_per_K": {"a": {"300 K": [547, 356, 196, 63], "600 K": [673, 476, 283, 109], "900 K": [492, 520, 327, 138]}, "c": {"300 K": [524, 333, 169, 64], "600 K": [654, 457, 268, 117], "900 K": [394, 516, 328, 153]}}, "conductivity_over_relaxation_time_1e18_per_ohm_m_s": {"300 K": [0.042, 0.42, 4.2, 40], "600 K": [0.041, 0.41, 4.1, 38], "900 K": [0.056, 0.38, 3.8, 35]}, "conductivity_over_relaxation_time_by_axis_1e18_per_ohm_m_s": {"a": {"300 K": [0.041, 0.41, 4.2, 44], "600 K": [0.043, 0.43, 4.3, 42], "900 K": [0.058, 0.41, 4.0, 38]}, "c": {"300 K": [0.044, 0.43, 4.1, 32], "600 K": [0.037, 0.37, 3.6, 32], "900 K": [0.052, 0.34, 3.3, 30]}}, "undoped_seebeck_coefficient_microvolt_per_K": {"600 K": 28, "900 K": 6}, "undoped_seebeck_coefficient_with_scattering_by_density_of_states_microvolt_per_K": {"600 K": -171, "900 K": -87}, "undoped_seebeck_coefficient_by_axis_microvolt_per_K": {"a": {"600 K": 106, "900 K": 65}, "c": {"600 K": -118, "900 K": -107}}, "undoped_conductivity_over_relaxation_time_1e18_per_ohm_m_s": {"600 K": 0.00087, "900 K": 0.041}, "undoped_conductivity_over_relaxation_time_by_axis_1e18_per_ohm_m_s": {"a": {"600 K": 0.00086, "900 K": 0.04}, "c": {"600 K": 0.00091, "900 K": 0.042}}, "undoped_carriers_of_each_sign_per_cm3": {"600 K": 1.1e+16, "900 K": 5.3e+17}, "fermi_level_below_the_valence_band_top_eV": {"300 K": [-0.08, -0.02, 0.06, 0.21], "600 K": [-0.24, -0.12, 0.01, 0.19], "900 K": [-0.41, -0.25, -0.06, 0.17]}, "conductivity_mass_in_electron_masses": {"300 K": [0.67, 0.67, 0.68, 0.71], "600 K": [0.69, 0.69, 0.69, 0.74], "900 K": [0.74, 0.74, 0.74, 0.8]}, "seebeck_mass_in_electron_masses": {"300 K": [1.4, 1.5, 1.9, 2.2], "600 K": [1.9, 1.9, 2.0, 2.0], "900 K": [2.0, 2.0, 2.0, 1.9]}, "highest_power_factor_over_relaxation_time_1e10_W_per_m_K2_s": {"300 K": 19, "600 K": 50, "900 K": 73}, "doping_at_that_power_factor_per_cm3": {"300 K": 4e+20, "600 K": 6e+20, "900 K": 7e+20}, "seebeck_coefficient_at_that_power_factor_microvolt_per_K": {"300 K": 113, "600 K": 144, "900 K": 166}, "gap_of_these_bands_eV": 0.93}, "structure": {"cell": {"a": 6.336, "c": 12.452}, "sites": [["Hf", "4d", 0, 0.5, 0.25], ["Zr", "2a", 0, 0, 0], ["Pd", "8i", 0.2407, 0.2407, 0.13], ["Sb", "4c", 0, 0.5, 0], ["Sb", "4e", 0, 0, 0.2606]], "relaxed_in": "r²SCAN", "starting_structure": "a calculated one from the Open Quantum Materials Database"}, "ground_state": {"method": "r²SCAN", "program": "dft", "energy_above_hull_meV_per_atom": 0, "magnetic_order": "none"}, "notes_on_the_results": {"notes": ["The bands are r²SCAN's, corrected by a fit to HSE06's own levels at 35 k-points. Near the edges the fit misses a point that is left out of it by about 5 meV, on average.", "The bands have a gap of 0.93 eV, against a gap of 0.81 eV in r²SCAN with spin–orbit coupling. HSE06 was made self-consistent on a thin k-mesh, which can widen a narrow gap by about 0.05 eV.", "Within 0.3 eV of their top, the valence bands have maxima at Γ (one valley), at Γ (one valley, 0.04 eV lower), at the zone-boundary point k = (0.5, 0.5, 0) (one valley, 0.10 eV lower) and at Γ (one valley, 0.14 eV lower). Here k is in the reciprocal axes of the conventional cell. Valleys with a barrier of under 15 meV between them count as one.", "The undoped crystal's own electrons and holes change the coefficient by 10 μV/K or more up to 10¹⁸ per cm³ at 900 K, and the second set's often at heavier doping and lower temperature too. Those values hang on the gap, and on giving electrons and holes the same relaxation time.", "The undoped values hang on the gap, and the coefficient above all on the assumption that electrons and holes have the same relaxation time. At 600 and 900 K the two sets disagree even in its sign, so the bands alone don't settle it. At 600 K they hold only for a perfect crystal, since a real one's defects can outnumber so few carriers. At 300 K the gap is too wide for the sums to give them.", "The remaining notes are on the crystal's structure and ground state.", "Without spin–orbit coupling, a narrow gap in r²SCAN of a compound of Sb, Te, Hg or Tl can be too wide as well as too narrow."]}, "run_times": {"this_property": ["r²SCAN+SOC single point with band energies, 7 runs (11 atoms, 75 k-points): from 17 s (bands at 5 k-points) to 52 s (bands at 59 k-points) on 16 vCPUs (AMD EPYC), summing to 4.3 min.", "Gaussian-process model of a hybrid's correction to the bands, 3 runs: 2 s each on 4 vCPUs (Intel Xeon), summing to 6 s.", "HSE06+SOC single point with band energies, 3 runs (11 atoms, 16 k-points, light settings): from 83 s to 96 s (both of those: bands at 9 k-points) on 32 vCPUs (AMD EPYC), summing to 4.6 min.", "BoltzTraP2, band interpolation and Boltzmann transport (11 atoms, 18 bands, 259 irreducible k-points): 5 s on 4 vCPUs (Intel Xeon).", "BoltzTraP2, band interpolation and search for valleys (11 atoms, 18 bands, 259 irreducible k-points): 3 s on 4 vCPUs (Intel Xeon).", "Together these used 3.6 vCPU-hours."]}}